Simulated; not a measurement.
{"series": "The step along [0-11] (that of faces tilted towards (100)) between (211) terraces, on the (311) faces of bcc crystals", "what_changes": "the crystal", "about": "These values are gathered from the members' own records, and the series may have further members that aren't given here. A pair of members is compared in the methods that have both. The methods disagree on it if two put it in opposite orders, each by more than any stated margin, and it's otherwise too close to tell if one is within that margin. Signs are counted likewise. A percentage is null where the mean size is within the margin. Agreement between methods doesn't show that they're right.", "quantities": [{"quantity": "the step's energy, in meV/Å", "methods_and_checks": ["Single points in VASP on PBEsol's structures, each stretched to the method's own bulk lattice, at 0 K and with no reconstruction. The slabs are about 18 Å thick, with 0.3 eV of smearing. The method missed our check against 13 measured step energies: r²SCAN+rVV10 was within 20% on Cu, Ag, Pt and Pb, but far off on TiN(111) and Nb(110). Its dipoles were 28% and 76% under two measured ones."], "members": [{"member": "Mo", "r²SCAN+rVV10": 106.8, "PBEsol": 100.6, "RPBE": 88.4, "LDA": 103.8}, {"member": "W", "r²SCAN+rVV10": 152.3, "PBEsol": 140.2, "RPBE": 128.8, "LDA": 141.0}], "agreement": {"margin": 3.0, "all methods": {"on_each_member's_sign": {"agree": 2, "disagree": 0}, "on_each_pair's_order": {"agree": 1, "disagree": 0}}, "PBEsol against r²SCAN+rVV10": {"on_each_member's_sign": {"agree": 2, "disagree": 0}, "on_each_pair's_order": {"agree": 1, "disagree": 0}, "mean_difference": -9.15, "mean_absolute_difference_as_percent_of_the_mean_size": 7.1, "mean_absolute_difference_in_changes_between_members_as_percent_of_their_mean_size": 13.0}, "RPBE against r²SCAN+rVV10": {"on_each_member's_sign": {"agree": 2, "disagree": 0}, "on_each_pair's_order": {"agree": 1, "disagree": 0}, "mean_difference": -20.9, "mean_absolute_difference_as_percent_of_the_mean_size": 16.2, "mean_absolute_difference_in_changes_between_members_as_percent_of_their_mean_size": 11.2}, "LDA against r²SCAN+rVV10": {"on_each_member's_sign": {"agree": 2, "disagree": 0}, "on_each_pair's_order": {"agree": 1, "disagree": 0}, "mean_difference": -7.15, "mean_absolute_difference_as_percent_of_the_mean_size": 5.5, "mean_absolute_difference_in_changes_between_members_as_percent_of_their_mean_size": 18.2}}}, {"quantity": "the step's dipole, in debye for each period", "methods_and_checks": ["Single points in VASP on PBEsol's structures, each stretched to the method's own bulk lattice, at 0 K and with no reconstruction. The slabs are about 18 Å thick, with 0.3 eV of smearing. The method missed our check against 13 measured step energies: r²SCAN+rVV10 was within 20% on Cu, Ag, Pt and Pb, but far off on TiN(111) and Nb(110). Its dipoles were 28% and 76% under two measured ones."], "members": [{"member": "Mo", "r²SCAN+rVV10": 0.187, "PBEsol": 0.161, "RPBE": 0.174, "LDA": 0.15}, {"member": "W", "r²SCAN+rVV10": 0.241, "PBEsol": 0.211, "RPBE": 0.229, "LDA": 0.195}], "agreement": {"margin": 0.02, "all methods": {"on_each_member's_sign": {"agree": 2, "disagree": 0}, "on_each_pair's_order": {"agree": 1, "disagree": 0}}, "PBEsol against r²SCAN+rVV10": {"on_each_member's_sign": {"agree": 2, "disagree": 0}, "on_each_pair's_order": {"agree": 1, "disagree": 0}, "mean_difference": -0.028, "mean_absolute_difference_as_percent_of_the_mean_size": 13.1, "mean_absolute_difference_in_changes_between_members_as_percent_of_their_mean_size": 7.4}, "RPBE against r²SCAN+rVV10": {"on_each_member's_sign": {"agree": 2, "disagree": 0}, "on_each_pair's_order": {"agree": 1, "disagree": 0}, "mean_difference": -0.0125, "mean_absolute_difference_as_percent_of_the_mean_size": 5.8, "mean_absolute_difference_in_changes_between_members_as_percent_of_their_mean_size": 1.9}, "LDA against r²SCAN+rVV10": {"on_each_member's_sign": {"agree": 2, "disagree": 0}, "on_each_pair's_order": {"agree": 1, "disagree": 0}, "mean_difference": -0.0415, "mean_absolute_difference_as_percent_of_the_mean_size": 19.4, "mean_absolute_difference_in_changes_between_members_as_percent_of_their_mean_size": 16.7}}}]}